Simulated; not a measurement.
{"formula": "CaMg2Cu", "space_group": "Cmcm", "property": "Bader charges", "method": {"name": "r²SCAN, with Bader's analysis of the density", "program": "our DFT code", "known_error": "In our tests on over 100 crystals, our DFT code's and VASP's mean charges of an element differed by 0.01 e in the median, and by about 0.3 e at most, in perchlorates, where our DFT code's match a calculation with all the electrons."}, "notes": ["A Bader charge is not an oxidation state: in a salt it's usually smaller, and in an alloy it also counts how the atoms share the space.", "Our own script averages the atoms' charges, and gives any maximum of the density on a bond between two like atoms of a non-metal or metalloid to those atoms.", "Electrons between the atoms, as in an electride, count as an atom's unless the density has a maximum there."], "values": {"mean_charges_e": {"Ca": 1.29, "Mg": 0.84, "Cu": -2.96}, "mean_basin_volumes_Å3": {"Ca": 16.3, "Mg": 15.7, "Cu": 43.8}}, "structure": {"cell": {"a": 4.276, "b": 10.513, "c": 8.136}, "sites": [["Ca", "4c", 0, 0.0553, 0.25], ["Mg", "8f", 0, 0.3438, 0.0579], ["Cu", "4c", 0, 0.7683, 0.25]], "relaxed_in": "r²SCAN", "starting_structure": "a calculated one from the Open Quantum Materials Database"}, "ground_state": {"method": "r²SCAN", "program": "our DFT code", "energy_above_hull_meV_per_atom": 11, "magnetic_order": "none"}, "run_times": {"this_property": ["Our DFT code, r²SCAN single point with Bader charges (8 atoms, 480 k-points): 30 s on 4 vCPUs (AMD EPYC)."]}}